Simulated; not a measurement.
{"step": "Si–Si + H₂O → Si–OH + H–Si", "site": "a vacancy of O", "place": "1.2 Å into the amorphous SiO₂ from interface 1, the upper (001) face of Si₀.₇₅Ge₀.₂₅ under SiO₂", "stack": "HfO₂/SiO₂ on Si₀.₇₅Ge₀.₂₅(001)", "series": ["the reactions of one O vacancy (at O107, a vacancy of O) in a stack of HfO₂/SiO₂ on Si₀.₇₅Ge₀.₂₅(001), by the reagent", "the step Si–Si + H₂O → Si–OH + H–Si, at the O vacancy of amorphous SiO₂ in a stack of HfO₂/SiO₂ on Si₀.₇₅Ge₀.₂₅(001), by its depth at interface 1, the upper (001) face of Si₀.₇₅Ge₀.₂₅ under SiO₂", "Si–Si + H₂O → Si–OH + H–Si, at the vacancy that O107 leaves in a stack of HfO₂/SiO₂ on Si(001), and in stacks of the same bonding, by the channel's share of Ge"], "model": "The clean cell has 289 atoms and is 10.9 × 10.9 Å in the plane. It repeats 16 Å of Si₀.₇₅Ge₀.₂₅, 6 Å of amorphous SiO₂, 10 Å of amorphous HfO₂ and 6 Å of amorphous SiO₂, with no vacuum. The cell is a periodic stack of 16 Å of Si₀.₇₅Ge₀.₂₅(001), at Si's r²SCAN lattice in the plane, and 10 Å of amorphous HfO₂, of about 9.5 g/cm³, with 6 Å of amorphous SiO₂ between them on each side. The alloy is ordered, and its outermost plane on each face is all Si. The channel's two faces have 24 Si–O and 4 Si–H bonds, and 2 Si–Si between their own atoms. The film has just enough oxygen to close every shell. The learned potentials NEP89 and PET-MAD melted the film and cooled it over about 160 ps, with restraints that kept the faces' chosen bonds, the layers and a small dipole, and kept it from crystallising. It was chosen from several such quenches for a clean gap and a weak field in the channel, in r²SCAN, as HfO₂/SiO₂ on Si(001), whose elements were then changed. r²SCAN made and undid 12 defects in it, to let it settle, and relaxed its atoms and its period. A real interface has many local structures, and this is only one model.", "method": "Plane-wave PAW DFT in our DFT code, with waves that fade out about a cutoff of 510 eV and end at 561, the one k-point (¼, ¼, ¼) and 0.01 eV of Gaussian smearing. A model of springs sketched routes for this step, with its possible partners and the sides from which they meet. A learned potential followed those, and proposed 4 routes. The meta-GGA r²SCAN took a single point at each one's top, and relaxed the ends of each, with all atoms free in a fixed lattice. It ran a climbing-image nudged elastic band of five inner images on 3 of them, and the one with about the lowest top is given, with a preference for the named bonds and for low ends. The screened hybrid HSE06 then relaxed that route's ends and band again. The values in the double range-separated hybrid HISS are single points on HSE06's structures. The values in r²SCAN+rVV10 and the GGA RPBE are single points on r²SCAN's structures. The periodic images of each stage's fitted dipole are removed by this study's own model of layered dielectrics. Every functional's start, top and end were solved with a search for lower electronic states. This is one step at one site of one model, and another mechanism can be lower. The energies have no vibrations, tunnelling or temperature.", "known_errors": "Against 10 measured activation energies of H₂'s reaction with dangling bonds and of the H's loss, with zero-point terms, HSE06 was 0.35 eV off on average (16% of their size). That missed our marks, but beat predicting no change between like cases. The others' mean misses were: HISS 0.36 eV (17%), r²SCAN 0.39 eV (18%). At the Si and Ge of a channel, its barriers counted from H₂ in the gas were on average 0.33 eV too low (21%), and its energies to free an H atom 0.48 eV too high (18%). Some of the measured barriers count from H₂ dissolved in the oxide, which could move that first error by 0.1 eV (6%) either way. Those are all in Si, SiGe, SiC or SiO₂, and no other material's, passivant's or step's energy was checked. In 162 cases drawn at random, a wider search from another seed found a top over 0.1 eV lower in r²SCAN for 11, by up to 1.05 eV (65% of its barrier). In 124 cases, VASP's r²SCAN barrier on the same structures differed by 0.01 eV on average (0.9%). A site alone was relaxed once from the clean stack's structure, with no search for lower forms. ", "notes": ["In HSE06 and r²SCAN an atom over 5 Å away moves by over 0.4 Å between the ends, so the energies may include a change in the stack itself.", "The two paths differ in whether Hf239–O286 changes, so some of the functionals' spread may come from that."], "conventions": "The reaction energy is the end's less the start's. Each is this route's own local minimum, with the reactants or the products side by side, and their lowest form can lie well under it. Atoms keep their numbers in the clean stack, but for added ones and the site's own H, which follow those, and z runs across the layers. Each near atom is given in one periodic image, so a bond may cross the cell's edge. An IAO charge is an atom's charge in our DFT code's intrinsic atomic orbitals.", "bonds_in_HSE06": {"broken": ["Si96–Si175", "O173–Hf208", "Hf239–O273", "O290–H292"], "formed": ["Si96–H292", "O121–Hf239", "Si175–O290", "O190–Hf230", "Hf245–O249"]}, "barrier_eV": {"HSE06": 0.57, "HISS": 0.48, "r²SCAN": 0.62, "r²SCAN+rVV10": 0.62, "RPBE": 1.04}, "reverse_barrier_eV": {"HSE06": 2.63, "HISS": 2.98, "r²SCAN": 2.61, "r²SCAN+rVV10": 2.53, "RPBE": 2.24}, "reaction_energy_eV": {"HSE06": -2.06, "HISS": -2.51, "r²SCAN": -1.99, "r²SCAN+rVV10": -1.91, "RPBE": -1.2}, "eV over the neutral site alone and H₂O in the gas": {"start": {"HSE06": -0.07, "HISS": -0.11, "r²SCAN": -0.26, "r²SCAN+rVV10": -0.46, "RPBE": 0.26}, "top": {"HSE06": 0.5, "HISS": 0.37, "r²SCAN": 0.36, "r²SCAN+rVV10": 0.16, "RPBE": 1.3}, "end": {"HSE06": -2.13, "HISS": -2.62, "r²SCAN": -2.25, "r²SCAN+rVV10": -2.37, "RPBE": -0.94}}, "agreement_of_the_functionals": {"spread_of_the_barrier": "0.56 eV, or 98% of HSE06's barrier", "all_give_the_reaction_energy_one_sign": true}, "paths": {"HSE06": {"distance_along_it_angstrom": [0.0, 0.77, 3.2, 4.96, 6.86, 8.19, 9.69], "uncorrected_energy_eV": [0.0, 0.06, 0.59, -1.58, -2.02, -1.84, -2.06], "lengths_angstrom": {"Si96–Si175": [2.58, 2.58, 3.17, 3.94, 4.08, 4.1, 4.06], "Si96–H292": [3.43, 3.31, 2.21, 1.46, 1.47, 1.47, 1.48], "O121–Hf239": [3.15, 3.11, 2.86, 2.82, 2.53, 2.52, 2.55], "O173–Hf208": [2.47, 2.47, 2.63, 2.57, 3.09, 3.0, 3.13], "Si175–O290": [3.02, 2.68, 1.85, 1.62, 1.62, 1.61, 1.62], "O190–Hf230": [3.07, 3.06, 3.06, 3.04, 2.7, 2.99, 2.62], "Hf239–O273": [2.46, 2.48, 2.71, 2.73, 3.07, 3.03, 3.08], "Hf245–O249": [3.0, 2.99, 2.69, 2.5, 2.4, 2.51, 2.39], "O290–H292": [0.96, 0.96, 0.99, 1.95, 2.29, 2.19, 2.42]}}, "r²SCAN": {"distance_along_it_angstrom": [0.0, 1.62, 3.3, 5.09, 7.13, 8.54, 10.21], "uncorrected_energy_eV": [0.0, 0.16, 0.64, -1.54, -1.93, -1.77, -1.98], "lengths_angstrom": {"Si96–Si175": [2.58, 2.62, 3.2, 3.95, 4.06, 4.08, 4.04], "Si96–H292": [3.45, 2.95, 2.16, 1.46, 1.47, 1.47, 1.48], "O121–Hf239": [3.17, 3.04, 2.93, 2.85, 2.49, 2.52, 2.51], "O173–Hf208": [2.46, 2.49, 2.53, 2.55, 3.02, 2.9, 3.09], "Si175–O290": [3.01, 2.35, 1.86, 1.62, 1.62, 1.61, 1.62], "O190–Hf230": [3.08, 3.09, 3.08, 3.08, 2.83, 3.1, 2.64], "Hf239–O273": [2.42, 2.49, 2.56, 2.63, 3.03, 2.95, 3.05], "Hf239–O286": [2.79, 2.86, 2.92, 2.96, 3.26, 3.12, 3.29], "Hf245–O249": [3.0, 2.94, 2.71, 2.51, 2.43, 2.55, 2.4], "O290–H292": [0.97, 0.96, 1.01, 1.99, 2.32, 2.22, 2.45]}}}, "hydrogen's_vibrations_in_r²SCAN": {"moving_atoms_with_all_others_held": ["H292"], "harmonic_modes_per_cm": {"start": [456, 1138, 3630], "top": [616, 1094, 2782], "end": [651, 799, 2221]}, "note": "The top's unstable mode needs atoms that are held here, so it isn't among these, and the top's zero-point term keeps a mode too many.", "zero_point_energy_to_add_eV": {"barrier": {"H": -0.045, "D": -0.032}, "reverse_barrier": {"H": 0.051, "D": 0.036}, "reaction_energy": {"H": -0.096, "D": -0.068}}}, "rates": {"about": "Estimates as (kT/h) exp(−barrier/kT), with any zero-point term above, and with no entropy or tunnelling. They are for atoms that already lie as at that end, so the supply of a reactant isn't in them. A barrier under 0.15 eV has none, nor has a path with no top between its ends, or an end that is held or that lies over a dip. The isotope ratio is from the harmonic partition functions of the modes above. An error of 0.1 eV is a factor of 18 at 125 °C, and of 6 at 400 °C.", "forward at 125 °C": {"log10_per_second": {"HSE06": 6.3, "HISS": 7.4, "r²SCAN": 5.6, "r²SCAN+rVV10": 5.6, "RPBE": 0.3}, "spread_in_decades": 7.1, "rate_over_that_with_D_for_every_moving_H": 1.5}, "forward at 400 °C": {"log10_per_second": {"HSE06": 9.2, "HISS": 9.9, "r²SCAN": 8.8, "r²SCAN+rVV10": 8.8, "RPBE": 5.7}, "spread_in_decades": 4.2, "rate_over_that_with_D_for_every_moving_H": 1.3}, "reverse at 125 °C": {"log10_per_second": {"HSE06": -21.0, "HISS": -25.4, "r²SCAN": -20.8, "r²SCAN+rVV10": -19.8, "RPBE": -16.1}, "spread_in_decades": 9.3, "rate_over_that_with_D_for_every_moving_H": 0.7}, "reverse at 400 °C": {"log10_per_second": {"HSE06": -6.9, "HISS": -9.5, "r²SCAN": -6.8, "r²SCAN+rVV10": -6.2, "RPBE": -4.0}, "spread_in_decades": 5.5, "rate_over_that_with_D_for_every_moving_H": 0.8}}, "electrons_in_HSE06": {"gap of Si₀.₇₅Ge₀.₂₅, eV": 0.91, "start": {"iao_charges": {"O290": -0.78, "H291": 0.39, "H292": 0.4, "Si175": 1.44, "Si96": 0.6}}, "top": {"iao_charges": {"O290": -0.66, "H291": 0.4, "H292": 0.37, "Si175": 1.7, "Si96": 0.27}, "localised orbitals over the valence edge of Si₀.₇₅Ge₀.₂₅": [{"eV": -0.53, "spin": "both", "filling": 1.0, "largest_shares": {"Si96": 0.12, "Si88": 0.05, "H292": 0.05, "Si175": 0.04}}]}, "end": {"iao_charges": {"O290": -0.86, "H291": 0.4, "H292": -0.09, "Si175": 1.84, "Si96": 0.66}}}, "ends_in_HSE06": {"start": [{"atom": "O290", "bonds_angstrom": {"H292": 0.962, "H291": 0.963}, "bond_angles_degrees": [105.6]}, {"atom": "H291", "bonds_angstrom": {"O290": 0.963}}, {"atom": "H292", "bonds_angstrom": {"O290": 0.962}}, {"atom": "Si175", "bonds_angstrom": {"O205": 1.629, "O129": 1.636, "O242": 1.683, "Si96": 2.585}, "bond_angles_degrees": [100.3, 105.5, 106.2, 106.3, 113.2, 123.5]}, {"atom": "Si96", "bonds_angstrom": {"O99": 1.651, "Si88": 2.412, "Ge87": 2.543, "Si175": 2.585}, "bond_angles_degrees": [95.9, 97.2, 102.3, 105.0, 107.6, 144.0]}], "end": [{"atom": "O290", "bonds_angstrom": {"H291": 0.961, "Si175": 1.616}, "bond_angles_degrees": [120.8]}, {"atom": "H291", "bonds_angstrom": {"O290": 0.961}}, {"atom": "H292", "bonds_angstrom": {"Si96": 1.476}}, {"atom": "Si175", "bonds_angstrom": {"O205": 1.607, "O242": 1.61, "O129": 1.612, "O290": 1.616}, "bond_angles_degrees": [102.5, 106.0, 106.9, 108.9, 114.9, 118.0]}, {"atom": "Si96", "bonds_angstrom": {"H292": 1.476, "O99": 1.67, "Si88": 2.327, "Ge87": 2.344}, "bond_angles_degrees": [106.8, 107.6, 108.2, 108.8, 110.5, 114.7]}]}, "near_atoms_in_HSE06_angstrom": {"start": {"H292": [-0.2, 1.7, -0.07], "O290": [-0.3, 0.8, 0.26], "H291": [-1.06, 0.83, 0.86], "Si96": [-0.03, -1.45, -1.41], "Si175": [1.22, -1.74, 0.83], "O100": [2.73, 1.04, -0.69], "O205": [2.66, -0.98, 0.87], "O99": [-1.29, -2.52, -1.25], "O242": [0.5, -1.48, 2.34], "O201": [-1.84, 0.91, 2.77], "Ge87": [-1.29, 0.21, -2.87], "H104": [-3.15, 1.62, -0.5], "O129": [1.57, -3.34, 0.77], "O289": [-1.05, 3.24, 1.81], "Si275": [3.67, 0.14, 0.29], "Si138": [-0.97, 2.27, 3.09], "O105": [-0.22, 3.81, -0.64], "O262": [0.61, 1.97, 3.28], "Si93": [-3.32, 1.15, -1.91], "Si89": [3.04, 1.85, -2.08], "Si88": [1.36, -2.38, -3.14], "Si269": [0.73, -1.23, 3.94], "Si251": [-0.58, 4.41, 0.82], "Si95": [-2.52, -3.44, -1.81], "H102": [3.32, -3.48, -0.96], "O169": [-2.51, -3.67, 2.11], "O106": [-3.36, -3.8, -0.45], "O252": [-0.6, -0.64, 4.78], "Si94": [0.32, 4.6, -1.99], "Si91": [2.55, -4.06, -2.08], "Si217": [2.06, -4.72, 1.46], "Ge79": [-2.68, -1.03, -4.54], "Si160": [-3.14, -4.58, 0.93], "O221": [2.27, -4.47, 3.02], "O249": [0.84, -2.63, 4.82], "Ge80": [-0.05, -3.73, -4.57], "O190": [-0.64, -4.69, 3.91], "O121": [2.52, 1.94, 5.16], "O173": [-4.31, -0.98, 4.69], "Hf230": [-0.88, -2.56, 6.11], "Hf208": [-4.03, -0.02, 6.94], "Hf239": [5.55, 2.71, 5.6], "Hf245": [1.96, -3.18, 7.55], "O273": [-4.76, 2.01, 7.88]}, "top, those over 0.1 Å from the start": {"H292": [0.0, 0.0, 0.0], "O290": [0.27, -0.04, 0.95], "H291": [-0.46, 0.17, 1.59], "Si96": [-0.08, -1.39, -1.71], "Si175": [1.3, -1.57, 1.13], "O205": [2.77, -0.9, 1.0], "O99": [-1.31, -2.48, -1.47], "O242": [0.72, -1.62, 2.68], "O201": [-1.58, 0.78, 2.78], "Ge87": [-1.37, 0.24, -3.08], "H104": [-3.1, 1.58, -0.59], "O129": [1.49, -3.16, 0.81], "O289": [-0.82, 3.12, 1.77], "Si138": [-0.84, 2.23, 3.1], "O105": [-0.3, 3.92, -0.7], "O262": [0.73, 1.93, 3.42], "Si93": [-3.34, 1.17, -2.01], "Si88": [1.29, -2.37, -3.36], "Si269": [0.81, -1.26, 4.24], "H102": [3.19, -3.36, -1.06], "O106": [-3.22, -3.86, -0.48], "O252": [-0.58, -0.73, 4.97], "Si94": [0.26, 4.66, -2.06], "Si91": [2.45, -3.99, -2.18], "Si217": [2.0, -4.6, 1.44], "Ge79": [-2.77, -1.04, -4.64], "O249": [0.97, -2.65, 5.1], "Ge80": [-0.11, -3.75, -4.72], "O121": [2.8, 2.01, 5.15], "Hf230": [-0.88, -2.62, 6.22], "Hf239": [5.54, 2.75, 5.5], "O273": [-4.69, 1.94, 8.0]}, "end, those over 0.1 Å from the start": {"H292": [0.39, -0.41, -1.04], "O290": [-0.05, -1.48, 1.09], "H291": [-0.49, -1.91, 0.35], "Si96": [-0.29, -1.11, -2.15], "Si175": [1.49, -1.82, 1.43], "O100": [2.7, 1.14, -0.77], "O205": [2.64, -0.94, 0.73], "O99": [-1.31, -2.24, -1.48], "O242": [1.57, -1.52, 3.01], "O201": [-1.6, 0.77, 2.82], "Ge87": [-1.58, 0.44, -3.34], "H104": [-3.07, 1.67, -0.68], "O129": [1.8, -3.35, 1.02], "O289": [-0.72, 3.06, 1.79], "Si275": [3.63, 0.19, 0.18], "Si138": [-0.73, 2.11, 3.1], "O105": [-0.23, 3.9, -0.72], "O262": [0.86, 1.82, 3.4], "Si93": [-3.43, 1.29, -2.08], "Si89": [2.97, 1.95, -2.16], "Si88": [1.26, -2.28, -3.44], "Si269": [1.03, -1.3, 4.48], "Si251": [-0.46, 4.31, 0.83], "Si95": [-2.5, -3.32, -1.88], "H102": [3.1, -3.27, -1.03], "O169": [-2.39, -3.7, 2.18], "O106": [-3.06, -3.8, -0.42], "O252": [-0.58, -1.11, 4.7], "Si94": [0.24, 4.71, -2.06], "Si91": [2.38, -3.88, -2.17], "Si217": [2.19, -4.82, 1.57], "Ge79": [-2.89, -1.0, -4.77], "Si160": [-2.98, -4.61, 0.97], "O221": [2.31, -4.69, 3.16], "O249": [1.2, -2.72, 5.31], "Ge80": [-0.14, -3.69, -4.77], "O190": [-0.61, -4.46, 4.18], "O121": [3.05, 1.95, 5.06], "O173": [-4.37, -1.0, 4.19], "Hf230": [-0.88, -2.74, 6.15], "Hf208": [-3.9, -0.02, 7.13], "Hf239": [5.46, 2.73, 5.37], "O273": [-4.57, 1.79, 8.17]}}, "other_routes_in_r²SCAN": ["Its top lies 0.10 eV over the given one's.", "Its top lies 0.12 eV over the given one's."], "run_times": ["r²SCAN relaxation in our DFT code (289 atoms): 197 s on 16 vCPUs (AMD EPYC).", "r²SCAN single point with a search for lower states in our DFT code, 4 runs (289 to 291 atoms): 242 to 752 s each on 32 vCPUs (AMD EPYC, Intel Xeon).", "sketches of the reaction's routes from a model of springs: 4 s on 2 vCPUs (AMD EPYC).", "searches for saddles and their ends with a learned potential, and not DFT (291 atoms): 232 s on one shared H100.", "r²SCAN single point in our DFT code, 4 runs (291 atoms): 111 to 419 s each on 16 vCPUs (AMD EPYC, Intel Xeon, Intel Xeon 6975P-C).", "r²SCAN relaxation of a reaction's end in our DFT code, 9 runs (288 to 291 atoms): 320 to 1,338 s each on 16 vCPUs (AMD EPYC, AMD EPYC 9755, Intel Xeon).", "r²SCAN elastic band in our DFT code, 3 runs (291 atoms): 1,396 to 3,889 s each on 32 vCPUs (AMD EPYC, Intel Xeon).", "r²SCAN single point with a search for lower states in our DFT code (288 atoms): 21 s on one H100.", "HSE06 relaxation in our DFT code (289 atoms): 642 s on 32 vCPUs (AMD EPYC).", "HSE06 single point with a search for lower states in our DFT code (289 atoms): 87 s on one H200.", "HSE06 relaxation of a reaction's end in our DFT code, 2 runs (291 atoms): 627 to 762 s each on 32 vCPUs (AMD EPYC).", "HSE06 elastic band in our DFT code (291 atoms): 255 s on one H100.", "HSE06 single point with a search for lower states in our DFT code, 4 runs (288 to 291 atoms): 80 to 85 s each on one H100.", "HSE06 relaxation of a reaction's end in our DFT code (288 atoms): 29 s on one H100.", "HISS single point with a search for lower states in our DFT code, 5 runs (288 to 291 atoms): 98 to 105 s each on one H100.", "RPBE single point with a search for lower states in our DFT code, 4 runs (289 to 291 atoms): 91 to 425 s each on 32 vCPUs (AMD EPYC, Intel Xeon).", "RPBE single point with a search for lower states in our DFT code (288 atoms): 22 s on one H100.", "r²SCAN+rVV10 single point with a search for lower states in our DFT code, 4 runs (289 to 291 atoms): 119 to 383 s each on 32 vCPUs (AMD EPYC, Intel Xeon).", "r²SCAN+rVV10 single point with a search for lower states in our DFT code (288 atoms): 16 s on one H100.", "r²SCAN displacements of hydrogen in our DFT code, 3 runs (291 atoms): 327 to 436 s each on 16 vCPUs (AMD EPYC, Intel Xeon)."]}